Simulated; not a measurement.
{"formula": "Zn2SnSiP4", "space_group": "I-4", "property": "vacancy", "of": {"defect": "Sn vacancy", "ends_as": "P on Sn's site beside a vacancy of P", "charge": 0}, "method": {"name": "r²SCAN supercell, relaxed in a fixed cell", "program": "dft", "known_error": "In 25 pure metals the vacancy's energy was 0.3 eV from the measured one on average and up to 1.1 eV off, and five vacancies other than O's in compounds with a gap were 0.2 to 1.1 eV too low; no alloy or metallic compound was checked, and of magnetic compounds only two oxides, whose O vacancies were 0.3 and 0.9 eV too high."}, "notes": ["It is in a supercell of 64 atoms that repeats every 11.0 Å.", "In the compound the chemical potential of Sn is at most its element's, and wherever it is lower, the vacancy costs less by as much.", "Only the neutral defect was calculated, though in a crystal with a gap a charged one may cost less.", "The values leave out spin–orbit coupling.", "The remaining notes are on the crystal's structure and ground state.", "The gap in r²SCAN is typically 20 to 30% too narrow, by our tests."], "caution": "Some of these results are doubtful; see the notes after them.", "structure": {"cell": {"a": 5.512, "c": 10.9}, "sites": [["Zn", "2a", 0, 0, 0], ["Zn", "2c", 0, 0.5, 0.25], ["Sn", "2b", 0, 0, 0.5], ["Si", "2d", 0, 0.5, 0.75], ["P", "8g", 0.2284, 0.2482, 0.8667]], "relaxed_in": "r²SCAN", "starting_structure": "a calculated one from the Open Quantum Materials Database"}, "values": {"formation_energy_with_its_atom_put_in_its_element_eV": 2.91, "element_as": "grey Sn (space group Fd-3m)", "change_of_net_moment_muB": 0.0}, "ground_state": {"method": "r²SCAN", "program": "dft", "energy_above_hull_meV_per_atom": 9, "magnetic_order": "none"}, "notes_on_the_results": {"notes": ["With no atom moved, it would take 5.03 eV in a run without spin, and perhaps far less with spin.", "Relaxing moves the nearest atoms: 4 P by 0.18 to 2.41 Å inwards. One P atom moves into the empty site and leaves its own, so the defect is an antisite beside a vacancy of P. The distances that shorten by 0.4 Å or more, to under 3.6 Å, are 3 P–P from 4.09 to 2.27 Å and 1 P–P from 4.10 to 3.60 Å.", "The crystal's gap in r²SCAN is 1.47 eV, and the vacancy leaves no level deep in it, and no free electrons or holes. Its filled levels lie up to about 0.3 eV above the valence band.", "A learned potential (PET-OMat) gave DFT its first guess. It also pushed the atoms around this vacancy to look for other minima, and the lowest that it reached in that way led DFT to a higher form. Five further starting structures for DFT had a new bond or two between the vacancy's anions, or one anion moved into the empty site. One of the second kind gave the lowest form. Also relaxed: the same site from a pushed guess, 1.60 eV higher (its largest move is P's 1.17 Å and its shortest new contact is P–P at 2.35 Å); the same site from a starting structure with bonded anions, 1.65 eV higher (its largest move is P's 0.87 Å and its shortest new contact is P–P at 2.36 Å); the same site from its first guess, 1.67 eV higher (its largest move is P's 0.15 Å); the same site from a starting structure with bonded anions, 1.95 eV higher."]}, "run_times": {"this_property": ["The learned potential PET-OMat, relaxations of a supercell with a vacancy (63 atoms, 1 defect position): 33 s on 16 vCPUs (AMD EPYC).", "r²SCAN relaxation in a fixed cell, 14 runs (9 k-points): from 24 s (63 atoms, 6 steps) to 77 s (63 atoms, spin-polarised, 6 steps) on 16 vCPUs (AMD EPYC), summing to 11 min.", "r²SCAN single point, 27 runs (63 atoms): from 11 s (9 k-points) to 56 s (9 k-points, spin-polarised) on 16 vCPUs, summing to 17 min.", "r²SCAN single point, 2 runs (8 atoms): 8 s (72 k-points) and 9 s (128 k-points) on 4 vCPUs (AMD EPYC).", "Together these used 7.7 vCPU-hours.", "Its runs, timed or not, include those on the perfect crystal, but not any shared ones behind its element's energy."]}}